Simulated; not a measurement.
{"fragment": "Al(CH3)F", "formula": "AlCH3F", "face": "Al₃Ta(110)", "about": "Part of a network of reactions for the thermal atomic layer deposition of Al3Ta on itself. The slab was cut from the crystal at rev-vdW-DF2's lattice (a = 3.846, c = 8.550 Å), and is 8.1 Å thick, with its lowest 57% of atoms held and Al outermost. In rev-vdW-DF2 it had the lowest surface energy of 23 endings of 9 low-index faces that aren't polar, each in its smallest cell, at chemical potentials midway between those of the film's equilibria with its two neighbouring solids. In rev-vdW-DF2's tests of this slab with Cl, CO and an adatom, a finer k-mesh than the energies' moved an energy of adsorption by up to 0.01 eV (0.7%), a wider cell (where the site was the same) by 0.01 eV (0.6%), and more held layers by 0.04 eV (2.3%), where the percentages are of those energies' mean size.", "method": "Plane-wave PAW DFT. rev-vdW-DF2 made the structures and vibrations, from starts that learned potentials proposed, and r²SCAN+rVV10, optB88-vdW and RPBE are single points on those structures. optB88-vdW is close kin to rev-vdW-DF2, so their agreement shows little, and RPBE has no dispersion, so it binds large fragments too weakly. A star marks what is adsorbed. Each fragment is alone in its cell on a clean face, where a film that grows is crowded and rough. Energies are electronic, with no zero-point energy unless they say so. The slab is Al66Ta18, with its lowest 48 atoms held, in a cell of 1.40 nm² by 25 Å, with a dipole correction. Its k-mesh is 2×2 shifted for structures and 3×3 for energies, which are extrapolated from a Gaussian smearing of 0.2 eV. Each energy had a search for lower electronic states. rev-vdW-DF2's also tested for a magnet, and the other methods have spin only where it found one. Free molecules and solids were relaxed in rev-vdW-DF2 too, in cells and meshes of their own, and each method has one cutoff for them and the slab. Atoms count as bonded within 1.22 times the sum of their covalent radii plus 0.1 Å, and hollows of different stacking aren't told apart. Wavenumbers are with the slab held still, so by the reduced mass the stretch of a bond to one of its atoms is too low, by up to about half where that atom is much the lighter.", "search": "The learned potential PET-MAD relaxed 112 starts, which were made by docking it at random sites. It then tried 64 changes to the lowest. Another learned potential relaxed 144 more starts. DFT relaxed 3 of the proposed structures.", "known_errors": ["Against 9 binding energies of H, O and small molecules on Ru, Rh and Ir, derived from measurements, the mean absolute error was 0.33 eV (29% of the mean size) in rev-vdW-DF2, 0.49 (43%) in r²SCAN+rVV10, 0.33 (29%) in optB88-vdW and 0.29 (25%) in RPBE. In rev-vdW-DF2, all of them were too strong. RPBE's error is mostly that of NH₃ and two alkanes, which it binds too weakly or not at all. In rev-vdW-DF2, 7 differences between them of over 0.2 eV (0.61 on average) were 25% off, and 100% had the right sign. So rev-vdW-DF2 missed our pass mark (0.2 eV and 25%, with differences under 50% off and 85% right in sign). Trends between faces are barely tested. No measured case had a halogen, a precursor or a large ligand, or was on Mo or a compound.", "In all 26 whole reactions that were checked against tabulated enthalpies (of metal halides, carbonyls and RuO₄), all four methods put the way from the gaseous precursor to the film too far uphill, by a mean 1.6 to 1.9 eV a molecule (47% to 57% of the mean size). Their spread doesn't show this error, and how it's shared among the steps is unknown.", "A random 75 early fragments were searched again, about three times as hard and from another seed. In rev-vdW-DF2 that found a state over 0.1 eV lower (3% of a mean formation energy) in 6 of them, by at most 0.8 eV. The larger ones among them had had about 50 to 65 starts on PET-MAD, where later ones have 112."], "first_starts_that_became_something_else_on_PET-MAD": {"AlF* + CH3*": 3, "Al(CH3)* + F*": 2}, "formation_energy_eV": {"reaction": "Al(solid) + CH4(g) + HF(g) → Al(CH3)F* + H2(g)", "rev-vdW-DF2": -1.72, "r²SCAN+rVV10": -1.83, "optB88-vdW": -1.9, "RPBE": -1.18, "range": "0.72 eV, 43% of their mean size (0.18 eV without RPBE)", "signs": "agree"}, "in_rev-vdW-DF2": {"bonded": "Al to 4 Al and 1 Ta; F to 1 Al", "bonds_to_the_slab_Å": {"Al1–Ta(s)": [2.69], "Al1–Al(s)": [2.8, 2.92, 3.04, 3.13], "F6–Al(s)": [1.9]}, "own_bonds_Å": {"Al1–C2": 1.96, "C2–H3": 1.1, "C2–H4": 1.1, "C2–H5": 1.1, "Al1–F6": 1.86}, "bader_charge_e": -0.3, "bader_charges_e": {"Al1": 1.39, "C2": -0.73, "H3": 0.01, "H4": -0.01, "H5": 0.01, "F6": -0.97}, "work_function_eV": {"clean": 4.01, "with_it": 4.02}, "d_band_centre_of_the_bonded_atoms_when_clean_eV": 0.47, "largest_move_of_a_slab_atom_Å": 0.13, "structure_Å": "Al1 0.00 0.00 1.45; C2 0.67 0.57 3.20; H3 -0.09 1.14 3.75; H4 1.56 1.21 3.12; H5 0.94 -0.30 3.82; F6 -1.18 -1.38 1.86; Ta(s) 0.08 0.15 -1.23; Al(s) 1.48 -2.01 -0.05; Al(s) -1.31 2.33 0.00; Al(s) -1.36 -2.04 0.09; Al(s) 1.46 2.33 -0.04"}, "run_times": ["a search for a fragment's poses with the learned potential PET-MAD (90 atoms): 387 s on 16 vCPUs (AMD EPYC).", "relaxations with a learned potential, and not DFT (90 atoms): 23 s on one shared H100.", "rev-vdW-DF2 relaxation of a slab, 4 runs (84 to 90 atoms): 35 to 601 s each on 16 vCPUs (AMD EPYC, Intel Xeon).", "rev-vdW-DF2 single point on a slab, with a search for lower electronic states, 3 runs (84 to 90 atoms): 18 to 575 s each on 16 vCPUs (AMD EPYC, Intel Xeon).", "r²SCAN+rVV10 single point on a slab, with a search for lower electronic states, 2 runs (84 to 90 atoms): 122 to 126 s each on 16 vCPUs (AMD EPYC).", "optB88-vdW single point on a slab, with a search for lower electronic states, 2 runs (84 to 90 atoms): 29 to 70 s each on 16 vCPUs (AMD EPYC).", "RPBE single point on a slab, with a search for lower electronic states, 2 runs (84 to 90 atoms): 28 to 31 s each on 16 vCPUs (AMD EPYC).", "rev-vdW-DF2 force constants of an adsorbate by finite differences in the DFT code (90 atoms): 1,729 s on 16 vCPUs (Intel Xeon)."]}